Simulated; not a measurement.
{"formula": "TlCaBr3", "space_group": "Cmcm", "property": "band gap", "method": {"name": "HSE06, without phonons or spin–orbit coupling, but for the values that name the coupling", "program": "dft", "known_error": "In our tests on ten halides of Tl or Pb, HSE06 without spin–orbit coupling missed the measured gap by 0.3 eV on average, either way."}, "notes": ["The change that spin–orbit coupling makes to the gap is from HSE06 made self-consistent with it.", "In our tests on five halides of Tl or Pb, HSE06's gap with the coupling was 0.4 to 1.0 eV narrower than the measured one.", "Coordinates of k are in the reciprocal axes of the conventional cell."], "structure": {"cell": {"a": 4.227, "b": 13.88, "c": 10.816}, "sites": [["Tl", "4c", 0, 0.2557, 0.25], ["Ca", "4a", 0, 0, 0], ["Br", "4c", 0, 0.9342, 0.25], ["Br", "8f", 0, 0.3628, 0.5492]], "relaxed_in": "r²SCAN+rVV10", "starting_structure": "a calculated one from the Materials Project"}, "values": {"band_gap_eV": 4.52, "gap_type": "indirect", "valence_top_at": "Γ", "conduction_bottom_at": "zone-boundary point k = (0, 1, 0)", "least_direct_gap_eV": 4.69, "least_direct_gap_at": "zone-boundary point k = (0, 1, 0)", "band_gap_with_spin_orbit_eV": 4.28, "least_direct_gap_with_spin_orbit_eV": 4.43}, "ground_state": {"method": "r²SCAN+rVV10", "program": "dft", "energy_above_hull_meV_per_atom": 0, "band_gap_eV": 4.04, "band_gap_with_spin_orbit_eV": 3.79, "magnetic_order": "none"}, "run_times": {"this_property": ["HSE06 single point with band energies (10 atoms, 24 k-points, bands at 4 k-points): 20 s on 16 vCPUs (Intel Xeon).", "HSE06 single point (10 atoms, 12 k-points): 7 s on 16 vCPUs (AMD EPYC).", "HSE06+SOC single point (10 atoms, 12 k-points): 23 s on 16 vCPUs (AMD EPYC).", "Together these used 13 vCPU-minutes."]}}